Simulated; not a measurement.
{"material": "Hf0.5Zr0.5O2 with Ba on 6.25% of the cation sites and compensating vacancies on 3.12% of the O sites, stress-free", "wanted": "its permittivity, stiffness and piezoelectric constants", "series": ["Hf0.5Zr0.5O2 with 2 X on cation sites and 2 anion vacancies, in a cell of 32 formula units, stress-free: the element X changes", "Hf0.5Zr0.5O2 with n Ba on cation sites and n anion vacancies, in a cell of 32 formula units, stress-free: the number n changes", "Fluorite oxides with 2 Ba on cation sites and 2 anion vacancies, in a cell of 32 formula units, stress-free: the host changes"], "method": "Plane-wave PAW DFT in our DFT code, at 0 K, in a neutral periodic cell of 32 formula units, Hf15Zr15Ba2O62, with a smooth cutoff centred at 570 eV (510 in HSE06). Structures were searched with the learned potential PET-MAD, and relaxed on the forces of r²SCAN+rVV10. The cations are in one fixed quasi-random arrangement. Vacancies and guest anions are on the lowest sites that a search of each stress-free phase found. The search for the tetragonal phase leans against forms in which Hf and Zr lose their eighth bond, so such a form can lie lower. The cell's edges are relaxed and its angles held, but for the monoclinic one. Values in r²SCAN, PBEsol, LDA and HSE06 are each relaxed again in that functional, on its own lattice. Gaps are between the last filled and the first empty level on four k-points that include Γ, after a search for lower electronic states. Optical permittivities and Born charges are by perturbation theory, on k-points that our DFT code refines. The ions' harmonic response, the stiffness and the Berry phases are by finite differences on the k-point (¼, ¼, ¼), and in HSE06 on those four points.", "definitions": "Permittivities are relative and at fixed strain, stiffnesses are at fixed field, and piezoelectric constants are the proper ones. All are those of one domain, with no part from moving walls, hopping defects or a change of phase. Axes 1, 2 and 3 are x, y and z, which lie along or near each cell's a, b and c. In the polar phase a is the long axis, and c points along the polarisation as counted from the fluorite structure. The tetragonal phase has a cell like the fluorite's, and its fourfold axis is that of its largest shift, which is usually a. d33f is along c, with the plane across it clamped. A mean is a third of the trace. The effective polar frequency is that at which one vibration with all the Born charges' strength would give the ions' part of the permittivity. The shifts are means along axis 3, for a field or a strain along it, and linearity is tested only there. Coordinations are Hoppe's effective ones.", "known_errors": ["Mean errors of r²SCAN+rVV10 against measurements at room temperature, with marks that were set beforehand: monoclinic and polar fluorites' static permittivity, 17% on 4 values (mark 25%); bulk yttria-stabilised zirconia's static permittivity, 21% on 4 values (mark 20%) and 44% on 1 change with doping, which misses; doped tetragonal and cubic films' static permittivity, 41% on 6 values (mark 25%), which misses; yttria-stabilised zirconia's optical permittivity, 9% on 1 value (mark 10%).", "For HfO2 and its alloys alone, the sizes were off by these amounts: static permittivity −31 to +145% (8 values).", "For ZrO2 and its alloys alone, the sizes were off by these amounts: static permittivity −11 to +27% (6 values); optical permittivity +9% (1 value).", "Laboratories differ by up to about half on these permittivities. Stiffnesses, piezoelectric constants, strained films and uncompensated vacancies weren't checked against measurements.", "Against denser k-meshes, in one or two doped cells, the semilocal permittivities, stiffnesses and e33 moved by 0.2% at most, and the shears' e by under 2%, but the one k-point splits tetragonal HfO2's two equal principal values by up to 6%.", "In 16 polar cells VASP, along our DFT code's patterns of shifts, differed on average by 2.9% in the ions' part of ε33, 3.7% in e33 and 0.6% in C33.", "In 3 doped hafnias, the standard deviation between two or three quasi-random arrangements was 0 to 2% in the monoclinic phase's mean static permittivity, 1 to 5% in the polar one's, 18 to 39% in the tetragonal one's and 7 to 43% in e33.", "In 5 doped zirconias, the standard deviation between two or three quasi-random arrangements was 0 to 1% in the monoclinic phase's mean static permittivity, 1 to 10% in the polar one's, 2 to 7% in the tetragonal one's and 3 to 32% in e33."], "doubts": ["Some of these results are doubtful; see the notes after them."], "phases": {"polar orthorhombic (Pca2₁)": {"mean_static_permittivity": {"r²SCAN+rVV10": 23.5, "r²SCAN": 24.4, "PBEsol": 25.0, "LDA": 23.3, "HSE06": 24.0}, "static_permittivity_11_22_33": {"r²SCAN+rVV10": [21.2, 23.4, 25.9], "r²SCAN": [22.1, 24.5, 26.8], "PBEsol": [22.7, 25.3, 26.9], "LDA": [21.1, 23.6, 25.3], "HSE06": [22.0, 23.8, 26.3]}, "mean_optical_permittivity": {"r²SCAN+rVV10": 4.83, "r²SCAN": 4.8, "PBEsol": 5.26, "LDA": 5.27, "HSE06": 4.49}, "e33_C_per_m2": {"r²SCAN+rVV10": -1.57, "r²SCAN": -1.4, "PBEsol": -1.52, "LDA": -1.76, "HSE06": -1.4}, "e31_C_per_m2": {"r²SCAN+rVV10": -1.54, "r²SCAN": -1.8, "PBEsol": -1.49, "LDA": -1.17, "HSE06": -1.89}, "e32_C_per_m2": {"r²SCAN+rVV10": -2.0, "r²SCAN": -2.02, "PBEsol": -1.95, "LDA": -1.91, "HSE06": -2.04}, "e15_C_per_m2": {"r²SCAN+rVV10": -0.3, "r²SCAN": -0.41, "PBEsol": -0.32, "LDA": -0.19, "HSE06": -0.52}, "e24_C_per_m2": {"r²SCAN+rVV10": 0.5, "r²SCAN": 0.48, "PBEsol": 0.53, "LDA": 0.55, "HSE06": 0.38}, "d33_pm_per_V": {"r²SCAN+rVV10": -2.8, "r²SCAN": -2.0, "PBEsol": -2.8, "LDA": -3.9, "HSE06": -2.0}, "d31_pm_per_V": {"r²SCAN+rVV10": -1.9, "r²SCAN": -3.4, "PBEsol": -1.9, "LDA": -0.2, "HSE06": -3.9}, "d32_pm_per_V": {"r²SCAN+rVV10": -4.6, "r²SCAN": -4.5, "PBEsol": -4.7, "LDA": -4.6, "HSE06": -4.5}, "d15_pm_per_V": {"r²SCAN+rVV10": -3.8, "r²SCAN": -5.7, "PBEsol": -4.5, "LDA": -2.3, "HSE06": -7.9}, "d24_pm_per_V": {"r²SCAN+rVV10": 5.6, "r²SCAN": 5.5, "PBEsol": 6.3, "LDA": 6.2, "HSE06": 4.1}, "d33f_pm_per_V": {"r²SCAN+rVV10": -4.81, "r²SCAN": -4.3, "PBEsol": -4.84, "LDA": -5.43, "HSE06": -4.27}, "C11_C22_C33_GPa": {"r²SCAN+rVV10": [351, 325, 337], "r²SCAN": [329, 325, 340], "PBEsol": [335, 313, 325], "LDA": [370, 328, 333], "HSE06": [321, 332, 348]}, "C23_C13_C12_GPa": {"r²SCAN+rVV10": [106, 103, 128], "r²SCAN": [106, 95, 117], "PBEsol": [104, 102, 124], "LDA": [109, 118, 143], "HSE06": [105, 90, 112]}, "C44_C55_C66_GPa": {"r²SCAN+rVV10": [87, 80, 105], "r²SCAN": [85, 73, 99], "PBEsol": [81, 74, 98], "LDA": [86, 83, 108], "HSE06": [86, 69, 95]}, "Hill_bulk_and_shear_moduli_GPa": {"r²SCAN+rVV10": [187, 98], "r²SCAN": [180, 95], "PBEsol": [181, 92], "LDA": [195, 98], "HSE06": [178, 94]}, "gap_eV": {"r²SCAN+rVV10": 4.25, "r²SCAN": 4.27, "PBEsol": 3.72, "LDA": 3.71, "HSE06": 5.36}, "lattice_constants_A": {"r²SCAN+rVV10": [5.297, 5.035, 5.122], "r²SCAN": [5.313, 5.051, 5.139], "PBEsol": [5.286, 5.033, 5.115], "LDA": [5.24, 4.992, 5.07], "HSE06": [5.303, 5.05, 5.134]}, "what_explains_them_in_r²SCAN+rVV10": {"volume_per_cation_site_A3": 34.15, "density_g_per_cm3": 8.072, "by_element": {"Ba": {"coordination": 6.8, "bond_A": 2.607, "bader_charge_e": 1.53, "mean_born_charge_e": 2.85, "shift_against_O_pm_per_MV_per_cm": 0.53, "shift_against_O_pm_per_percent_of_strain": -1.74}, "Hf": {"coordination": 6.6, "bond_A": 2.127, "bader_charge_e": 2.72, "mean_born_charge_e": 5.21, "shift_against_O_pm_per_MV_per_cm": 0.89, "shift_against_O_pm_per_percent_of_strain": -1.07}, "Zr": {"coordination": 6.4, "bond_A": 2.138, "bader_charge_e": 2.68, "mean_born_charge_e": 5.27, "shift_against_O_pm_per_MV_per_cm": 0.94, "shift_against_O_pm_per_percent_of_strain": -1.23}, "O": {"coordination": 3.2, "bond_A": 2.133, "bader_charge_e": -1.35, "mean_born_charge_e": -2.63}}, "largest_shear_stress_that_the_held_shape_leaves_GPa": 0.2, "anions'_mean_polar_shift_A": 0.295, "vacancies'_and_guest_anions'_sites": [{"what": "anion vacancy", "bonded_sites": ["Ba", "Hf", "Zr"], "nearest_dopant_A": 2.0, "nearest_vacancy_A": 7.0}, {"what": "anion vacancy", "bonded_sites": ["Ba", "Hf", "Zr"], "nearest_dopant_A": 2.0, "nearest_vacancy_A": 7.0}], "effective_polar_frequency_per_cm": 295, "ions'_part_of_the_permittivity_33": {"linear": 21.1, "between fields of ±1 MV/cm": 21.1}, "with_the_ions_clamped": {"e33_C_per_m2": 0.55, "C33_GPa": 406}, "ions'_part_of_e33_C_per_m2": {"linear": -2.12, "between strains of ±0.5%": -2.12}}}, "tetragonal (P4₂/nmc)": {"mean_static_permittivity": {"r²SCAN+rVV10": 39.4, "r²SCAN": 30.4, "PBEsol": 31.7, "LDA": 30.7, "HSE06": 28.3}, "static_permittivity's_principal_values": {"r²SCAN+rVV10": [26.3, 29.3, 62.7], "r²SCAN": [24.6, 30.1, 36.7], "PBEsol": [26.3, 30.1, 38.6], "LDA": [26.8, 29.6, 35.8], "HSE06": [23.7, 28.5, 32.7]}, "mean_optical_permittivity": {"r²SCAN+rVV10": 4.83, "r²SCAN": 4.8, "PBEsol": 5.25, "LDA": 5.26, "HSE06": 4.49}, "Hill_bulk_and_shear_moduli_GPa": {"r²SCAN+rVV10": [187, 59]}, "gap_eV": {"r²SCAN+rVV10": 4.38, "r²SCAN": 4.4, "PBEsol": 3.9, "LDA": 3.89, "HSE06": 5.6}, "lattice_constants_A": {"r²SCAN+rVV10": [5.197, 5.137, 5.116], "r²SCAN": [5.219, 5.149, 5.127], "PBEsol": [5.188, 5.129, 5.108], "LDA": [5.136, 5.088, 5.068], "HSE06": [5.211, 5.141, 5.119]}, "share_of_Hf_and_Zr_with_eight_bonds_of_those_that_vacancies_allow": {"r²SCAN+rVV10": 0.4, "r²SCAN": 0.36, "PBEsol": 0.36, "LDA": 0.4, "HSE06": 0.31}, "what_explains_them_in_r²SCAN+rVV10": {"volume_per_cation_site_A3": 34.14, "density_g_per_cm3": 8.075, "by_element": {"Ba": {"coordination": 7.3, "bond_A": 2.601, "bader_charge_e": 1.55, "mean_born_charge_e": 2.84, "shift_against_O_pm_per_MV_per_cm": 1.06}, "Hf": {"coordination": 6.6, "bond_A": 2.131, "bader_charge_e": 2.72, "mean_born_charge_e": 5.23, "shift_against_O_pm_per_MV_per_cm": 1.1}, "Zr": {"coordination": 6.7, "bond_A": 2.155, "bader_charge_e": 2.69, "mean_born_charge_e": 5.33, "shift_against_O_pm_per_MV_per_cm": 1.83}, "O": {"coordination": 3.3, "bond_A": 2.148, "bader_charge_e": -1.36, "mean_born_charge_e": -2.65}}, "largest_shear_stress_that_the_held_shape_leaves_GPa": 1.2, "anions'_mean_tetragonal_shift_along_a_b_c_A": [0.24, 0.01, 0.06], "vacancies'_and_guest_anions'_sites": [{"what": "anion vacancy", "bonded_sites": ["Ba", "Hf", "Zr", "Zr"], "nearest_dopant_A": 2.1, "nearest_vacancy_A": 5.8}, {"what": "anion vacancy", "bonded_sites": ["Ba", "Hf", "Hf", "Zr"], "nearest_dopant_A": 2.1, "nearest_vacancy_A": 5.8}], "effective_polar_frequency_per_cm": 217, "ions'_part_of_the_permittivity_33": {"linear": 48.7, "between fields of ±1 MV/cm": 35.4}}}, "monoclinic (P2₁/c)": {"mean_static_permittivity": {"r²SCAN+rVV10": 19.0, "r²SCAN": 19.5, "PBEsol": 20.0, "LDA": 18.8, "HSE06": 18.9}, "static_permittivity's_principal_values": {"r²SCAN+rVV10": [15.8, 20.5, 20.7], "r²SCAN": [16.3, 21.1, 21.2], "PBEsol": [16.6, 21.6, 21.8], "LDA": [15.6, 20.2, 20.6], "HSE06": [16.2, 20.2, 20.4]}, "mean_optical_permittivity": {"r²SCAN+rVV10": 4.71, "r²SCAN": 4.66, "PBEsol": 5.09, "LDA": 5.11, "HSE06": 4.35}, "Hill_bulk_and_shear_moduli_GPa": {"r²SCAN+rVV10": [157, 90]}, "gap_eV": {"r²SCAN+rVV10": 4.34, "r²SCAN": 4.32, "PBEsol": 3.78, "LDA": 3.78, "HSE06": 5.43}, "lattice_constants_A": {"r²SCAN+rVV10": [5.282, 5.091, 5.27], "r²SCAN": [5.319, 5.12, 5.271], "PBEsol": [5.292, 5.099, 5.255], "LDA": [5.234, 5.05, 5.22], "HSE06": [5.326, 5.131, 5.254]}, "what_explains_them_in_r²SCAN+rVV10": {"angles_deg": [90.0, 90.0, 98.4], "volume_per_cation_site_A3": 35.04, "density_g_per_cm3": 7.866, "by_element": {"Ba": {"coordination": 5.8, "bond_A": 2.569, "bader_charge_e": 1.54, "mean_born_charge_e": 2.88, "shift_against_O_pm_per_MV_per_cm": 0.7}, "Hf": {"coordination": 6.6, "bond_A": 2.124, "bader_charge_e": 2.71, "mean_born_charge_e": 5.15, "shift_against_O_pm_per_MV_per_cm": 0.58}, "Zr": {"coordination": 6.5, "bond_A": 2.136, "bader_charge_e": 2.67, "mean_born_charge_e": 5.2, "shift_against_O_pm_per_MV_per_cm": 0.58}, "O": {"coordination": 3.3, "bond_A": 2.132, "bader_charge_e": -1.35, "mean_born_charge_e": -2.6}}, "largest_shear_stress_that_the_held_shape_leaves_GPa": 0.3, "vacancies'_and_guest_anions'_sites": [{"what": "anion vacancy", "bonded_sites": ["Ba", "Hf", "Zr"], "nearest_dopant_A": 2.1, "nearest_vacancy_A": 7.5}, {"what": "anion vacancy", "bonded_sites": ["Ba", "Hf", "Zr"], "nearest_dopant_A": 2.1, "nearest_vacancy_A": 7.5}], "effective_polar_frequency_per_cm": 333, "ions'_part_of_the_permittivity_33": {"linear": 15.7, "between fields of ±1 MV/cm": 15.7}}}}, "changes": {"from": "Hf0.5Zr0.5O2, stress-free", "the polar phase's mean static permittivity": {"r²SCAN+rVV10": 0.6, "r²SCAN": 0.8, "PBEsol": 0.8, "LDA": 0.6, "HSE06": 1.3, "methods_agree_on_the_sign": "yes"}, "the polar phase's e33, in C/m²": {"r²SCAN+rVV10": -0.05, "r²SCAN": -0.03, "PBEsol": -0.08, "LDA": -0.15, "HSE06": -0.05, "methods_agree_on_the_sign": "yes"}, "the polar phase's d33 with its plane clamped, in pm/V": {"r²SCAN+rVV10": -0.93, "r²SCAN": -0.82, "PBEsol": -1.02, "LDA": -1.27, "HSE06": -0.95, "methods_agree_on_the_sign": "yes"}, "the tetragonal phase's mean static permittivity": {"r²SCAN+rVV10": -20.8, "r²SCAN": -46.9, "PBEsol": -31.7, "LDA": -15.5, "HSE06": -34.6, "methods_agree_on_the_sign": "yes"}, "the monoclinic phase's mean static permittivity": {"r²SCAN+rVV10": 0.5, "r²SCAN": 0.7, "PBEsol": 0.6, "LDA": 0.3, "HSE06": 0.8, "methods_agree_on_the_sign": "yes"}}, "r²SCAN+rVV10_structure_of_the_polar_phase": {"cell_A": [[10.594, 0.0, 0.0], [0.0, 10.07, 0.0], [0.0, 0.0, 10.243]], "fractional_positions": {"Ba": "0.0082 0.0340 0.0086; 0.7431 0.5300 0.7603", "Hf": "0.9802 0.9862 0.5029; 0.0201 0.7532 0.2487; 0.9802 0.4910 0.4999; 0.0105 0.2593 0.7395; 0.7334 0.7596 0.4906; 0.7302 0.2570 0.5030; 0.4986 0.7643 0.7383; 0.5149 0.7551 0.2467; 0.4904 0.4891 0.0033; 0.4846 0.4848 0.5008; 0.5166 0.2525 0.7476; 0.2656 0.9853 0.2516; 0.2373 0.7524 0.9993; 0.2294 0.7558 0.4983; 0.2543 0.2632 0.9865", "Zr": "0.0193 0.7551 0.7529; 0.9893 0.4783 0.9986; 0.0109 0.2650 0.2709; 0.7676 0.9808 0.7438; 0.7644 0.9922 0.2557; 0.7454 0.7657 0.0208; 0.7671 0.4893 0.2506; 0.7306 0.2533 0.9999; 0.4866 0.9844 0.9954; 0.4810 0.9897 0.4967; 0.5156 0.2560 0.2504; 0.2580 0.9875 0.7525; 0.2648 0.4876 0.7425; 0.2675 0.4896 0.2472; 0.2344 0.2529 0.4964", "O": "0.8551 0.8331 0.8665; 0.8800 0.8411 0.6213; 0.8695 0.8528 0.3764; 0.8803 0.8425 0.1357; 0.9622 0.5830 0.8261; 0.8197 0.5906 0.5300; 0.9404 0.5788 0.3055; 0.8146 0.5784 0.0526; 0.8859 0.3188 0.8875; 0.8820 0.3512 0.6205; 0.8647 0.3513 0.3794; 0.8860 0.3466 0.1324; 0.9344 0.0764 0.7659; 0.8066 0.0766 0.5478; 0.9377 0.0848 0.3088; 0.7929 0.0881 0.0799; 0.6136 0.8595 0.8750; 0.6269 0.8868 0.6252; 0.6121 0.8893 0.3747; 0.6306 0.8952 0.1289; 0.5744 0.6508 0.5770; 0.6857 0.6637 0.3078; 0.5733 0.6550 0.0707; 0.6048 0.3702 0.8857; 0.6197 0.3802 0.6196; 0.6183 0.3952 0.3752; 0.6346 0.3904 0.1277; 0.6764 0.1402 0.8236; 0.5654 0.1490 0.5730; 0.6784 0.1594 0.3237; 0.5507 0.1548 0.0724; 0.3660 0.8534 0.8718; 0.3746 0.8551 0.6205; 0.3646 0.8483 0.3720; 0.3885 0.8544 0.1206; 0.4671 0.5895 0.8223; 0.3250 0.5923 0.5708; 0.4347 0.5851 0.3171; 0.3218 0.5840 0.0683; 0.3710 0.3611 0.8674; 0.3810 0.3495 0.6214; 0.3664 0.3539 0.3716; 0.3860 0.3530 0.1208; 0.4236 0.0909 0.8241; 0.3125 0.0873 0.5714; 0.4291 0.0876 0.3208; 0.2923 0.0843 0.0677; 0.1255 0.8782 0.8721; 0.1291 0.8937 0.6227; 0.1149 0.8908 0.3776; 0.1475 0.8702 0.1364; 0.2026 0.6559 0.8176; 0.0718 0.6528 0.5722; 0.1861 0.6533 0.3257; 0.0783 0.6398 0.0774; 0.1279 0.3903 0.8743; 0.1334 0.3894 0.6242; 0.1187 0.3979 0.3759; 0.1317 0.3494 0.1198; 0.1716 0.1523 0.8294; 0.0629 0.1627 0.5512; 0.1806 0.1548 0.3132"}}, "notes_on_the_results": {"doubts": ["In every method the tetragonal cell has distorted with the cell's own period, and only 31 to 40% of the Hf and Zr that could have eight bonds keep them. That can halve its permittivity.", "The tetragonal phase's ions don't respond linearly to fields of ±1 MV/cm in r²SCAN+rVV10, so its linear values may hold only for much smaller ones."]}, "run_times": ["one phase's search with PET-MAD, and its r²SCAN+rVV10 relaxations in our DFT code, 3 runs (94 atoms): 1,556 to 2,038 s each on 4 vCPUs (AMD EPYC).", "one phase's search with PET-MAD, and its r²SCAN+rVV10 relaxations in our DFT code, 3 runs (94 atoms): 1,509 to 3,041 s each on 8 vCPUs (AMD EPYC).", "r²SCAN+rVV10 relaxations and responses to fields and strains, for 3 phases, in our DFT code (94 atoms): 2,570 s on 16 vCPUs (AMD EPYC).", "the phases relaxed again in r²SCAN, in our DFT code, with steps from PET-MAD (94 atoms): 128 s on 8 vCPUs (AMD EPYC).", "r²SCAN relaxations and responses to fields and strains, for 3 phases, in our DFT code (94 atoms): 1,270 s on 16 vCPUs (AMD EPYC).", "the phases relaxed again in PBEsol, in our DFT code, with steps from PET-MAD (94 atoms): 103 s on 8 vCPUs (AMD EPYC).", "PBEsol relaxations and responses to fields and strains, for 3 phases, in our DFT code (94 atoms): 995 s on 16 vCPUs (AMD EPYC).", "the phases relaxed again in LDA, in our DFT code, with steps from PET-MAD (94 atoms): 106 s on 8 vCPUs (AMD EPYC).", "LDA relaxations and responses to fields and strains, for 3 phases, in our DFT code (94 atoms): 1,043 s on 16 vCPUs (AMD EPYC).", "HSE06 relaxations and responses to fields and strains, for 3 phases, in our DFT code (94 atoms): 457 s on one H200."]}